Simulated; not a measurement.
{"formula": "Tl4CdBr6", "space_group": "P4/mnc", "property": "electric field gradients and quadrupole couplings", "method": {"name": "r²SCAN+rVV10", "program": "dft", "known_error": "In our tests on 74 crystals, 83 quadrupole couplings of various elements lay typically 10% from the measured ones, and within 25% four times in five, though small ones can be far off."}, "notes": ["The gradients are for atoms at rest. Vzz is the tensor's principal value of largest size. A coupling is the size of eQVzz/h, for the isotope's tabulated quadrupole moment Q (Stone, IAEA, INDC(NDS)-0833, 2021). A site's number counts its element's sites in the structure's order.", "Spin–orbit coupling is left out, which can move the gradients at and beside Tl. In our tests it moved some heavy elements' by next to nothing, and Bi's in Bi₂Se₃ by over half.", "We haven't compared a gradient at Tl with measurement, so the known error doesn't cover it.", "The remaining notes are on the crystal's structure and ground state.", "Without spin–orbit coupling, the gap in r²SCAN+rVV10 of a halide of Tl or Pb is typically about 10% too narrow.", "With spin–orbit coupling a gap in r²SCAN+rVV10 is usually too narrow, so it needn't be nearer the real one than the gap without."], "caution": "Some of these results are doubtful; see the notes after them.", "structure": {"cell": {"a": 8.593, "c": 9.231}, "sites": [["Tl", "8g", 0.1467, 0.6467, 0.25], ["Cd", "2a", 0, 0, 0], ["Br", "4e", 0, 0, 0.2907], ["Br", "8h", 0.1395, 0.3036, 0]], "relaxed_in": "r²SCAN+rVV10", "starting_structure": "a calculated one from the Alexandria database"}, "values": {"sites": {"Tl": {"Vzz_1e21_V_per_m2": -3.81, "asymmetry": 0.91}, "Cd": {"Vzz_1e21_V_per_m2": -7.79, "asymmetry": 0.0}, "Br1": {"Vzz_1e21_V_per_m2": 11.2, "asymmetry": 0.0, "Vzz_axis": "along c (towards a neighbouring Cd)", "isotope": "79Br", "quadrupole_coupling_size_MHz": 83.9, "highest_NQR_line_MHz": 42.0}, "Br2": {"Vzz_1e21_V_per_m2": 5.74, "asymmetry": 0.43, "Vzz_axis": "at right angles to c (towards a neighbouring Cd)", "isotope": "79Br", "quadrupole_coupling_size_MHz": 42.8, "highest_NQR_line_MHz": 22.1}}}, "ground_state": {"method": "r²SCAN+rVV10", "program": "dft", "energy_above_hull_meV_per_atom": 0, "magnetic_order": "none"}, "notes_on_the_results": {"notes": ["By Löwdin's projections, Br1's p orbital along the axis of Vzz holds 1.80 electrons, and the two across it 1.81 each on average; Br2's p orbital along the axis of Vzz holds 1.83 electrons, and the two across it 1.80 each on average. These counts move charge from anions to cations, so they compare only between sites with like neighbours, and to about 0.03 electron. In our tests an imbalance of under 0.2 electron followed the gradient poorly.", "Where the asymmetry is near 1, Vzz's sign and axis say little."]}, "run_times": {"this_property": ["r²SCAN+rVV10 single point with electric field gradients (22 atoms, 54 k-points): 13 s on 4 vCPUs (AMD EPYC).", "r²SCAN+rVV10 single point (22 atoms, 54 k-points): 19 s on 4 vCPUs (AMD EPYC).", "Together these used 2.1 vCPU-minutes."]}}